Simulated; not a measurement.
{"formula": "Cr4GeS8", "space_group": "F-43m", "property": "relaxed structure and formation energy", "method": {"name": "r²SCAN", "program": "dft", "known_error": "On compounds other than oxides and halides in our tests, it missed measured formation enthalpies by 0.06 eV per atom and volumes by 1.6% on average. Its competing phases and elements may have used one too. Put on one zero, their energies agreed within 0.13 meV per atom in nine of ten, but about one magnetic run in fifty ended in another state."}, "notes": ["A learned potential took the relaxation's first steps, and DFT finished it. No distortion of lower symmetry was looked for, except any that an order of spins or orbitals brings, so the crystal may be unstable against one.", "The hull is built from a list of measured and predicted phases of these elements, in the same method. Most of those were relaxed by a learned potential and then loosely by DFT, which in a few left the potential's cell as it was.", "In our tests the cohesive energies of 22 transition metals missed by 0.4 eV per atom on average, and a compound carries its elements' errors in proportion.", "A label such as S1 counts that element's sites, in the structure's order.", "Our list of phases has no other structure of this formula, so none was compared.", "Its gap is called direct or indirect in the zone of the magnetic cell, which is twice as large as the crystal's primitive cell and folds its bands.", "r²SCAN can choose the wrong magnetic order, or give one to a crystal that really has none."], "caution": "Some of these results are doubtful; see the notes after them.", "values": {"formation_energy_eV_per_atom": -0.877, "energy_above_hull_meV_per_atom": 19, "cohesive_energy_eV_per_atom": 4.07, "band_gap_eV": 0.37, "gap_is_direct": false, "least_direct_gap_eV": 0.52, "density_g_per_cm3": 3.71, "volume_Å3_per_atom": 18.47, "magnetic_order": "antiferromagnetic", "kind_of_order_is_decided_in_this_method": true, "net_moment_μB_per_formula_unit": 0.0, "dimensions_of_bonding": 3, "is_polar": false, "nearest_neighbours_Å": {"Ge–S": 2.28, "Cr–S": 2.32}, "neighbours": {"Cr": "6 S (3 at 2.32 and 3 at 2.50 Å) [CrS₆ octahedron, angles 81 to 93°]", "Ge": "4 S at 2.28 Å [GeS₄ tetrahedron]", "S1": "1 Ge at 2.28 Å and 3 Cr at 2.50 Å", "S2": "3 Cr at 2.32 Å"}, "shortest_distances_of_other_pairs_Å": {"Cr–Cr": 3.21}, "lowest_mixture_of_other_formulas": [{"formula": "Cr2S3", "space_group": "R-3", "share_of_atoms": 0.769, "formation_energy_eV_per_atom": -1.044, "structure_is_from": "the Materials Project"}, {"formula": "GeS2", "space_group": "P2_1/c", "share_of_atoms": 0.231, "formation_energy_eV_per_atom": -0.402, "structure_is_from": "the Materials Project"}], "energy_above_that_mixture_meV_per_atom": 19}, "structure": {"cell": {"a": 9.866}, "sites": [["Cr", "16e", 0.385, 0.385, 0.385], ["Ge", "4a", 0, 0, 0], ["S", "16e", 0.1333, 0.1333, 0.1333], ["S", "16e", 0.6201, 0.6201, 0.6201]], "relaxed_in": "r²SCAN", "before_relaxation": {"source": "a calculated one, made by putting other elements into a structure from the Materials Project or the Crystallography Open Database and relaxing it with the learned potential PET-OMat", "space_group": "F-43m", "cell": {"a": 9.937}, "sites": [["Cr", "16e", 0.3837, 0.3837, 0.3837], ["Ge", "4a", 0, 0, 0], ["S", "16e", 0.1355, 0.1355, 0.1355], ["S", "16e", 0.6175, 0.6175, 0.6175]]}}, "notes_on_the_results": {"notes": ["Through its 6 S, Cr shares edges with 6 Cr, and corners with 3 Ge. Through its 4 S, Ge shares corners with 12 Cr.", "The formation energy is relative to antiferromagnetic bcc Cr, diamond Ge and orthorhombic S₈.", "In its magnetic order, a distortion strains the crystal by up to 0.8% and shifts atoms by up to 0.04 Å, which is averaged out in the structure that is given.", "Without a U, the gap in r²SCAN of a compound with moments on an open d shell can be several times too narrow."]}, "run_times": {"relaxation_and_ground_state": ["r²SCAN single point, 8 runs (13 atoms): from 9 s (5×5×5 k-mesh, light settings) to 32 s (432 k-points, spin-polarised) on 4 vCPUs (AMD EPYC), summing to 2.6 min.", "r²SCAN single point, 7 runs (spin-polarised): from 11 s (26 atoms, 64 k-points, light settings) to 44 s (26 atoms, 216 k-points) on 16 vCPUs (AMD EPYC), summing to 2.3 min.", "r²SCAN relaxation, 5 runs: from 10 s (13 atoms, 6×6×6 k-mesh, 8 steps) to 22 s (26 atoms, 36 k-points, spin-polarised, 6 steps) on 16 vCPUs (AMD EPYC), summing to 90 s.", "r²SCAN single point with band energies, 2 runs (26 atoms, 216 k-points, spin-polarised): 31 s (bands at 6 k-points) and 52 s (bands at 40 k-points) on 16 vCPUs (AMD EPYC).", "Together these used 94 vCPU-minutes."]}}